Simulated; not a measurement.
{"formula": "Zr6Ni2N", "space_group": "C2/m", "property": "relaxed structure and formation energy", "method": {"name": "r²SCAN", "program": "dft", "known_error": "On alloys and other crystals with few anions or none in our tests, it missed measured formation enthalpies by 0.05 eV per atom and volumes by 1.5% on average. Its competing phases and elements may have used one too. Put on one zero, their energies agreed within 0.13 meV per atom in nine of ten, but about one magnetic run in fifty ended in another state."}, "notes": ["A learned potential took the relaxation's first steps, and DFT finished it. No distortion of lower symmetry was looked for, except any that an order of spins or orbitals brings, so the crystal may be unstable against one.", "The hull is built from a list of measured and predicted phases of these elements, in the same method. Most of those were relaxed by a learned potential and then loosely by DFT, which in a few left the potential's cell as it was.", "In our tests the cohesive energies of 22 transition metals missed by 0.4 eV per atom on average, and a compound carries its elements' errors in proportion.", "The states at the Fermi level are averaged over about 0.1 eV.", "A label such as Zr1 counts that element's sites, in the structure's order.", "The formation energy is relative to ω-Zr (lower in r²SCAN than its usual form), ferromagnetic fcc Ni and N₂ molecules.", "Our list of phases has no other structure of this formula, so none was compared."], "values": {"formation_energy_eV_per_atom": -0.673, "energy_above_hull_meV_per_atom": 11, "cohesive_energy_eV_per_atom": 6.03, "band_gap_eV": 0.0, "states_at_fermi_level_per_eV_per_atom": 0.72, "unenhanced_sommerfeld_coefficient_mJ_per_K2_per_mol_of_atoms": 1.71, "density_g_per_cm3": 6.96, "volume_Å3_per_atom": 18.0, "magnetic_order": "none", "dimensions_of_bonding": 3, "is_polar": false, "nearest_neighbours_Å": {"Zr–N": 2.26, "Zr–Ni": 2.59}, "neighbours": {"Zr1": "1 N at 2.29 Å, 2 Ni at 2.65 Å and 10 Zr at 3.18 to 3.38 Å", "Zr2": "3 Ni (2 at 2.59 and 1 at 3.14 Å, the nearest two 79° apart) and 10 Zr at 3.14 to 3.42 Å", "Zr3": "2 N at 2.26 Å (94° apart), 3 Ni (2 at 2.68 and 1 at 3.07 Å) and 10 Zr at 3.08 to 3.42 Å", "Ni": "8 Zr (6 at 2.59 to 2.68 and 2 at 3.07 to 3.14 Å)", "N": "6 Zr (4 at 2.26 and 2 at 2.29 Å) [NZr₆ octahedron, angles 86 to 94°]"}, "shortest_distances_of_other_pairs_Å": {"Ni–Ni": 3.31}, "lowest_mixture_of_other_formulas": [{"formula": "Zr3NiN", "space_group": "Cmcm", "share_of_atoms": 0.556, "formation_energy_eV_per_atom": -1.049, "structure_is_from": "Alexandria"}, {"formula": "Zr2Ni", "space_group": "I4/mcm", "share_of_atoms": 0.333, "formation_energy_eV_per_atom": -0.305, "structure_is_from": "the Materials Project"}, {"formula": "Zr", "share_of_atoms": 0.111}], "energy_above_that_mixture_meV_per_atom": 11}, "structure": {"cell": {"a": 10.954, "b": 3.307, "c": 8.948, "beta": 92.18}, "sites": [["Zr", "4i", 0.0728, 0, 0.2433], ["Zr", "4i", 0.3635, 0, 0.44], ["Zr", "4i", 0.3699, 0, 0.0587], ["Ni", "4i", 0.2376, 0, 0.7498], ["N", "2a", 0, 0, 0]], "relaxed_in": "r²SCAN", "before_relaxation": {"source": "a calculated one from the Alexandria database", "space_group": "C2/m", "cell": {"a": 10.971, "b": 3.322, "c": 8.977, "beta": 91.71}, "sites": [["Zr", "4i", 0.0708, 0, 0.2436], ["Zr", "4i", 0.3647, 0, 0.4434], ["Zr", "4i", 0.3689, 0, 0.0582], ["Ni", "4i", 0.238, 0, 0.7481], ["N", "2a", 0, 0, 0]]}}, "notes_on_the_results": {"notes": ["The relaxed crystal is itself among the listed phases, one from Alexandria.", "No lower state came from starting with parallel or opposed spins."]}, "run_times": {"relaxation_and_ground_state": ["The learned potential PET-OMat, first guess at the structure, which DFT may not use (9 atoms): 19 s on 4 vCPUs (AMD EPYC).", "r²SCAN single point, 6 runs (9 atoms): from 11 s (192 k-points, light settings) to 39 s (192 k-points, spin-polarised, light settings) on 4 vCPUs (AMD EPYC), summing to 2.6 min.", "r²SCAN single point, 5 runs: from 12 s (9 atoms, 600 k-points) to 28 s (18 atoms, 96 k-points, spin-polarised, light settings) on 16 vCPUs (AMD EPYC), summing to 1.9 min.", "r²SCAN relaxation (9 atoms, 288 k-points, 7 steps): 18 s on 16 vCPUs (AMD EPYC).", "r²SCAN single point with band energies (9 atoms, 288 k-points, bands at 348 k-points): 19 s on 16 vCPUs (AMD EPYC).", "Together these used 52 vCPU-minutes."]}}